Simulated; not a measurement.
{"formula": "Cu2HfTe3", "space_group": "C2/m", "property": "point defect", "of": {"defect": "Mg on Cu's site", "site": ["Cu", "4i", 0.0487, 0, 0.1492]}, "method": {"name": "HSE06 supercell at one k-point, with the atoms held where r²SCAN left them after a search in PBEsol, and corrected for its size", "program": "VASP 6.6.1, with our DFT code for the band gap and the permittivities, and pydefect 0.10.1 for the correction", "known_error": "Twenty donors' levels were 0.13 eV from measured ones on average, but the eight deeper than 0.1 eV were 0.3 off and the worst 1.2."}, "notes": ["Only the nearest neighbours are listed, so longer bonds may be left out.", "A shallow level's depth isn't the hybrid's own, since the model takes its mass and permittivity from the study in r²SCAN.", "The remaining notes are on the crystal's structure and ground state.", "The ground state's two gaps alone don't show whether spin–orbit coupling has inverted the bands.", "r²SCAN puts Cu's and Ag's filled d levels too high, so such a compound's gap is typically 0.6 to 1.1 eV too narrow, and can close."], "caution": "Some of these results are doubtful; see the notes after them.", "values": {"host_band_gap_eV": 0.55, "stable_charges": [1, 0], "transition_levels": [{"charges": "+1/0", "above_valence_band_eV": 0.49, "below_conduction_band_eV": 0.06, "kind": "shallow donor"}]}, "structure": {"cell": {"a": 20.421, "b": 4.079, "c": 7.314, "beta": 98.89}, "sites": [["Cu", "4i", 0.0487, 0, 0.1492], ["Cu", "4i", 0.2859, 0, 0.5752], ["Hf", "4i", 0.3535, 0, 0.9469], ["Te", "4i", 0.0807, 0, 0.8226], ["Te", "4i", 0.2496, 0, 0.2176], ["Te", "4i", 0.4152, 0, 0.6389]], "relaxed_in": "r²SCAN", "starting_structure": "a measured one from the Crystallography Open Database"}, "ground_state": {"method": "r²SCAN", "program": "our DFT code", "energy_above_hull_meV_per_atom": 0, "magnetic_order": "none"}, "notes_on_the_results": {"notes": ["Charges from +1 to −1 were calculated, in a supercell of 48 atoms whose images lie 11.0 Å apart. There, at one mean-value k-point, away from Γ, VASP relaxed eleven defect structures with PBEsol, and then, with r²SCAN, the best at each charge that the defect held. A relaxation stops, often at its first step in the second functional, once it is predicted to gain under 4 meV more in the first or 8 meV in the second, and that gain is counted. One that runs out of steps may have up to 50 meV left. The size correction (after Kumagai and Oba) uses a static permittivity of 11 to 22 by axis, from our DFT code's perturbation theory with r²SCAN. That functional gives this crystal a direct gap of only 0.42 eV, so the permittivity is a rough one, from a coarse k-mesh that avoids the points of high symmetry. Of two sites it is on the one that is lowest at a charge of +1, by 0.11 eV in PBEsol. Its other charges were started only there, and on another site its levels may differ.", "VASP then ran HSE06 on two of the defect's structures and on the perfect cell, with the atoms held. Those are the states that were stable in r²SCAN or might become so, and the hybrid hasn't tested any other charge. The valence-band top is the perfect cell's highest level, moved by r²SCAN's step from its k-point to the true top, and the gap of 0.5 eV is HSE06's by our DFT code. These values leave out spin–orbit coupling, which narrows the ground state's gap by 0.10 eV.", "As the Fermi level rises through the gap, the defect's charge goes from +1 to 0. (+1/0) is shallow: no deeper state of its electron was found, and a hydrogen-like model with a calculated band mass of 0.93 free-electron masses binds it by roughly 0.057 eV. No negative state was found to be stable in the gap.", "Counting from the valence-band top, the study from r²SCAN's energies, in the same gap, has (+1/0) shallow, about 0.057 eV from the conduction-band bottom by a hydrogen-like model.", "At a charge of +1, it has 4 Te at 2.68 to 2.78 Å and 1 Cu at 2.85 Å, where Cu had 4 Te at 2.57 to 2.68 Å, 1 Cu at 2.72 Å and 2 Hf at 3.01 Å (of which 2 Hf are now 3.38 Å away), and lies 0.4 Å off the site.", "In HSE06 some of the charge is in a band at a charge of 0, so that state is left out.", "At a charge of −1 the extra electrons spread widely from each of the search's usual starting structures that settled in PBEsol, whose conduction band lies too low. A DX centre isn't ruled out.", "These further numbers aren't settled. A state at a charge of 0 isn't counted, since some of the charge is in a band. If it is counted, then by HSE06's own states, at +1 and 0, (+1/0) lies 0.30 eV inside the conduction band. The energy of so spread an electron depends on the cell. At its one k-point, the perfect crystal's lowest empty level lies 0.65 eV above the conduction-band bottom, and the electron gains up to 0.11 eV by exchange with itself."]}, "run_times": {"this_property": ["Our DFT code, r²SCAN single point (12 atoms, 36 k-points): 8 s on 4 vCPUs (AMD EPYC 9R45).", "Our DFT code, HSE06 single point with band energies, 3 runs (12 atoms, 64 k-points): from 3.5 min (bands at 3 k-points) to 6.2 min (bands at 10 k-points) on 16 vCPUs (AMD EPYC), summing to 15 min.", "Our DFT code, HSE06 single point (12 atoms, 64 k-points): 3.0 min on 16 vCPUs (AMD EPYC).", "Our DFT code, r²SCAN single point with band energies (12 atoms, 80 k-points, bands at 4 k-points): 13 s on 4 vCPUs (Intel Xeon 6975P-C).", "Our DFT code, r²SCAN DFPT permittivity and Born charges with their ground state (12 atoms, 36 k-points): 3.2 min on 16 vCPUs (AMD EPYC).", "Our DFT code, r²SCAN DFPT Γ-point phonons with their ground state (12 atoms, 36 k-points): 29 min on 16 vCPUs (Intel Xeon).", "pydefect, finite-size charge corrections, 11 runs: 2 to 3 s each on 4 vCPUs (AMD EPYC), summing to 31 s.", "Its runs, timed or not, include those on the perfect crystal, and the semilocal search for the defect's structures."]}}